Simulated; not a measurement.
{"subject": "A step of wet etching: the Si–H bond of SiH₂(SiH₃)–H, attacked in water by OH⁻ with N(CH₃)₄⁺, with 3 further water molecules", "context": "The cluster is a free molecule that stands for one site of silicon, with no lattice to hold it. The etchant is met in concentrated TMAH. Clusters and etchants are crossed systematically, so this needn't be a workable etch, and one step's rate isn't a film's etch rate.", "cluster_smiles": "[SiH3][SiH2:1][H:2]", "etchant_smiles": "[OH-:3].C[N+](C)(C)C", "numbered_atoms": "1 is the centre, 2 leaves it, and 3 or an atom like it attacks. Protons on N, O, S and halogens are free to move, so the names are of the starting forms.", "total_charge": 0, "method": {"search": "A learned potential (OrbMol-v2), with a correction for the solvent that we fitted to DFT, searched at random for the complexes, intermediates and saddles, with protons passing directly or by way of the other molecules. It kept only paths on which the named etchant breaks the named bond, though a water may bind the centre too, and which leave the cluster's other bonds whole. So an attack by another of the molecules, on another bond or on a capping group may be faster. Most of that search ran on a quicker network that we taught to copy the potential, which then refined the lowest. All structures are closed shells, so no path by way of radicals, or of the solid's own electrons and holes, was searched.", "structures_and_vibrations": "B3LYP-D4 in PySCF, in a C-PCM continuum of water with SMD's radii (but at least 2 Å for metals), then converged the lowest candidates, followed each saddle downhill to both its ends by relaxations in short steps, and gave the vibrations, by differences of its forces. Its basis is def2-SVP on H to F, and def2-TZVP on heavier atoms without the main groups' f functions, with diffuse functions on N, chalcogens and halogens. Every structure, vibration and energy here is from DFT or beyond. ", "energies": "Final energies are single points by PySCF, in the def2-TZVPD basis with density fitting, in SMD's continuum of water at 25 °C, with SMD18's radii for Br and I and at least 2 Å for each metal. Elements past Kr have def2's scalar-relativistic core potentials, and there is no other relativity, no spin–orbit coupling and no counterpoise correction. The second continuum is C-PCM, with 1.2 times the van der Waals radii (1.32 Å for H, and at least 2.4 Å for metals) and no surface tensions. The values in a vacuum are on the same structures. There most ions with two or more negative charges don't bind their last electrons, which only the basis holds in. CCSD(T) is a composite estimate of its basis limit in a vacuum, with ωB97M-V's solvation energy added: Hartree–Fock in quadruple zeta, MP2's correlation extrapolated from triple and quadruple zeta (both by PySCF), and Psi4's DLPNO-CCSD(T) less its local MP2 in triple zeta, with its normal cut-offs, but for a tight one on pairs and looser ones on triples. The bases are jun-cc-pV(n+d)Z for H, B to F and Al to Cl, cc-pwCVnZ for the d block, and aug-cc-pwCVnZ less its highest diffuse shell for the heavier p block, with core potentials from Cu on. The d block's outer cores and the heavier p block's d shells are correlated, and other cores are frozen. On 14 small reactions of ours, the local approximation was 0.014 eV (0.6% of their mean size) from canonical CCSD(T) on average, and at most 0.04 eV (3%), and bound every complex a little too weakly.", "charges_and_bond_orders": "Charges, Wiberg's bond orders (both in intrinsic atomic orbitals) and frontier levels are ωB97M-V's in SMD. Atoms are numbered by their lines in that point's own structure, and angles are in degrees.", "free_energies": "A free energy adds to each method's energy the zero-point and thermal terms of a rigid rotor and harmonic oscillator, with Grimme's free-rotor entropy for soft modes, at 1 mol/L. Each state is the lowest arrangement that was found for it, with no symmetry number or entropy of conformers, so values are for one bond. Changes of conformer and of hydrogen bonds, the moves of protons away from an intermediate's centre or within the reactants' and products' complexes, and a metal's uptake of water are all taken to be fast.", "barriers_and_rates": "The barrier is the largest rise in free energy along the path, from the separate reactants, their complex, or any intermediate that is reached before that rise's top. B3LYP-D4, with estimated thermal terms, judges which minima off the path are so reached. But where such a minimum seemed deep enough to raise the barrier, and its way in lay within about 30 kJ/mol of that top, ωB97M-V at 25 °C settles it for all methods. Every method's barrier is along the path that is lowest by ωB97M-V, which needn't be its own lowest. Rates are Eyring's, with no tunnelling or recrossing. The continuum is that of pure water at 25 °C at every temperature, which is a rough stand-in for a hot or concentrated bath, and its own entropy is counted in the energy. Bringing molecules together costs a gas's entropy here, so a barrier from the separate reactants probably grows too fast with temperature, by roughly 15 kJ/mol in 100 K, and these rates give no reliable activation energy."}, "known_errors": "These calculations missed their check against measurements, in every method. On 31 measured rates of molecules in water, ωB97M-V's barriers are 13 kJ/mol (17%) off on average, which is over a hundredfold in rate. It orders 49 of 53 clearly different pairs of molecules' rates rightly, but its differences are about as far off as the measured ones are large. Against 19 etch rates of Si, Ge and their compounds, each taken as one site's barrier, it's 27 kJ/mol (30%) off, and orders only 16 of 21 clear pairs rightly, so it doesn't predict selectivities. Its 22 activation energies are 30 kJ/mol (51%) too low on average. No molecule tested an oxidation, fluoride's attack on Si, or any bond of Si or Ge but Si–O, and nothing tested HfO₂, ZrO₂, a low-k film or any III–V compound but AlN. For Si–Si and Si–H bonds, ωB97M-V's barriers are 4 kJ/mol (5%) off on average against five etch rates of silicon, in baths with no oxidant. Water's own path also runs in such a bath, so a barrier above water's doesn't mean that this etchant slows the step. In our own tests, three new searches in place of the one, with an earlier and less thorough way of following them up, moved 102 barriers by 4 kJ/mol (6%) on average, 13 of them by over 10, and by at most 26. Converging and vibrating the structures again in a triple-zeta basis on every atom moved 21 smaller cases' barriers by 1.2 kJ/mol (1.4%) on average, and by at most 4. The forces leave out the grid's response. Adding it, on a finer grid, moved 34 structures' free energies by 0.3 kJ/mol on average (0.4% of a typical barrier), and by at most 3.", "separate_reactants": {"about": "The zero of every level is the cluster alone at 1 mol/L, and the etchant together with its waters at 1 mol/L, each in the continuum. That leaves out the coming together of C₄H₁₂N⁺ and OH⁻ from a dilute bath, whose free energy is +6 kJ/mol by ωB97M-V at 1 mol/L, from three waters round each.", "cluster": {"centre": "Si2", "centre's_charge": 0.39, "centre's_neighbours": [{"atoms": "Si2–H6", "group": "H, which leaves", "length_ang": 1.487, "bond_order": 0.96, "charge": -0.13}, {"atoms": "Si2–Si1", "group": "SiH₃", "length_ang": 2.348, "bond_order": 1.01, "charge": 0.39, "angle_from_the_leaving_atom": 110}, {"atoms": "Si2–H7", "group": "H", "length_ang": 1.487, "bond_order": 0.96, "charge": -0.13, "angle_from_the_leaving_atom": 109}, {"atoms": "Si2–H8", "group": "H", "length_ang": 1.487, "bond_order": 0.96, "charge": -0.13, "angle_from_the_leaving_atom": 109}], "highest_filled_eV": -10.248, "lowest_empty_eV": 1.155}, "etchant_with_its_waters": {"molecules": "C₄H₁₂N⁺ + OH⁻ + 3 H₂O", "highest_filled_eV": -9.823}}, "mechanism": "associative: the centre takes a new group, and the bond breaks afterwards", "lowest_path_found": [{"point": "the reactants' complex", "molecules": "C₄H₁₂N⁺ + Si₂H₆ + OH⁻ + 3 H₂O", "free_energy_at_25_C_kJ_per_mol": {"ωB97M-V": 27.4, "PBE0-D3(BJ)": 25.4, "r²SCAN-D4": 28.7, "LC-ωPBE-D3(BJ)": 25.5, "ωB97M-V in C-PCM": 35.7}, "energy_without_thermal_terms_by_ωB97M-V_kJ_per_mol": -19.3, "centre": "Si2", "centre's_charge": 0.38, "centre's_neighbours": [{"atoms": "Si2–H3", "group": "H, which leaves", "length_ang": 1.487, "bond_order": 0.97, "charge": -0.12}, {"atoms": "Si2–Si1", "group": "SiH₃", "length_ang": 2.348, "bond_order": 1.01, "charge": 0.39, "angle_from_the_leaving_atom": 110}, {"atoms": "Si2–H16", "group": "H", "length_ang": 1.486, "bond_order": 0.97, "charge": -0.13, "angle_from_the_leaving_atom": 109}, {"atoms": "Si2–H17", "group": "H", "length_ang": 1.486, "bond_order": 0.96, "charge": -0.14, "angle_from_the_leaving_atom": 109}]}, {"point": "saddle 1", "what": "Between the two ends of its descents, Si2–O12 forms.", "unstable_mode_per_cm": "98i", "that_mode_mostly_changes": ["Si2–O12"], "free_energy_at_25_C_kJ_per_mol": {"ωB97M-V": 45.6, "PBE0-D3(BJ)": 48.4, "r²SCAN-D4": 46.8, "LC-ωPBE-D3(BJ)": 51.4, "ωB97M-V in C-PCM": 36.7}, "energy_without_thermal_terms_by_ωB97M-V_kJ_per_mol": -18.0, "centre": "Si2", "centre's_charge": 0.44, "centre's_neighbours": [{"atoms": "Si2–H3", "group": "H, which leaves", "length_ang": 1.482, "bond_order": 0.94, "charge": -0.16}, {"atoms": "Si2–Si1", "group": "SiH₃", "length_ang": 2.336, "bond_order": 1.0, "charge": 0.37, "angle_from_the_leaving_atom": 118}, {"atoms": "Si2–O12", "group": "OH", "length_ang": 2.342, "bond_order": 0.16, "charge": -0.91, "hydrogen_bonds_accepted": 2, "angle_from_the_leaving_atom": 80}, {"atoms": "Si2–H16", "group": "H", "length_ang": 1.528, "bond_order": 0.85, "charge": -0.23, "angle_from_the_leaving_atom": 100}, {"atoms": "Si2–H17", "group": "H", "length_ang": 1.486, "bond_order": 0.94, "charge": -0.15, "angle_from_the_leaving_atom": 116}]}, {"point": "intermediate 1", "what": "an adduct", "molecules": "C₄H₁₂N⁺ + Si₂H₇O⁻ + 3 H₂O", "free_energy_at_25_C_kJ_per_mol": {"ωB97M-V": 29.7, "PBE0-D3(BJ)": 32.9, "r²SCAN-D4": 33.5, "LC-ωPBE-D3(BJ)": 36.7, "ωB97M-V in C-PCM": 18.1}, "energy_without_thermal_terms_by_ωB97M-V_kJ_per_mol": -31.9, "centre": "Si2", "centre's_charge": 0.54, "centre's_neighbours": [{"atoms": "Si2–H3", "group": "H, which leaves", "length_ang": 1.585, "bond_order": 0.76, "charge": -0.3}, {"atoms": "Si2–Si1", "group": "SiH₃", "length_ang": 2.354, "bond_order": 0.97, "charge": 0.31, "angle_from_the_leaving_atom": 87}, {"atoms": "Si2–O4", "group": "OH", "length_ang": 1.908, "bond_order": 0.36, "charge": -0.89, "hydrogen_bonds_accepted": 2, "angle_from_the_leaving_atom": 177}, {"atoms": "Si2–H16", "group": "H", "length_ang": 1.496, "bond_order": 0.89, "charge": -0.19, "angle_from_the_leaving_atom": 92}, {"atoms": "Si2–H17", "group": "H", "length_ang": 1.5, "bond_order": 0.91, "charge": -0.18, "angle_from_the_leaving_atom": 92}], "imaginary_modes_counted_as_real_per_cm": ["28i", "13i"]}, {"point": "saddle 2", "what": "Between the two ends of its descents, Si2–H3 breaks and H35 moves from O12 to H3.", "unstable_mode_per_cm": "919i", "that_mode_mostly_changes": ["O12–H35", "H3–H35"], "free_energy_at_25_C_kJ_per_mol": {"ωB97M-V": 64.0, "PBE0-D3(BJ)": 58.0, "r²SCAN-D4": 53.8, "LC-ωPBE-D3(BJ)": 65.3, "ωB97M-V in C-PCM": 63.8}, "energy_without_thermal_terms_by_ωB97M-V_kJ_per_mol": 18.5, "centre": "Si2", "centre's_charge": 0.76, "centre's_neighbours": [{"atoms": "Si2–H3", "group": "H₂, which leaves", "length_ang": 2.056, "bond_order": 0.22, "charge": -0.31}, {"atoms": "Si2–Si1", "group": "SiH₃", "length_ang": 2.333, "bond_order": 0.98, "charge": 0.35, "angle_from_the_leaving_atom": 73}, {"atoms": "Si2–O4", "group": "OH", "length_ang": 1.718, "bond_order": 0.61, "charge": -0.95, "hydrogen_bonds_accepted": 0, "angle_from_the_leaving_atom": 175}, {"atoms": "Si2–H16", "group": "H", "length_ang": 1.483, "bond_order": 0.9, "charge": -0.19, "angle_from_the_leaving_atom": 80}, {"atoms": "Si2–H17", "group": "H", "length_ang": 1.487, "bond_order": 0.9, "charge": -0.17, "angle_from_the_leaving_atom": 78}], "other_changing_bonds": [{"atoms": "H3–H35", "length_ang": 0.999, "bond_order": 0.47}, {"atoms": "O12–H35", "length_ang": 1.261, "bond_order": 0.4}]}, {"point": "the products' complex", "molecules": "C₄H₁₂N⁺ + Si₂H₅O⁻ + H₂ + 3 H₂O", "free_energy_at_25_C_kJ_per_mol": {"ωB97M-V": -59.7, "PBE0-D3(BJ)": -52.6, "r²SCAN-D4": -62.6, "LC-ωPBE-D3(BJ)": -53.5, "ωB97M-V in C-PCM": -69.8}, "energy_without_thermal_terms_by_ωB97M-V_kJ_per_mol": -94.4, "centre": "Si2", "centre's_charge": 0.87, "centre's_neighbours": [{"atoms": "Si2–H3", "group": "H₂, which leaves", "length_ang": 3.637, "bond_order": 0, "charge": -0.01}, {"atoms": "Si2–Si1", "group": "SiH₃", "length_ang": 2.363, "bond_order": 0.94, "charge": 0.29}, {"atoms": "Si2–O4", "group": "O", "length_ang": 1.607, "bond_order": 0.93, "charge": -1.07, "hydrogen_bonds_accepted": 2}, {"atoms": "Si2–H16", "group": "H", "length_ang": 1.502, "bond_order": 0.87, "charge": -0.2}, {"atoms": "Si2–H17", "group": "H", "length_ang": 1.5, "bond_order": 0.87, "charge": -0.21}], "imaginary_modes_counted_as_real_per_cm": ["13i"]}], "barrier": {"at_25_C_kJ_per_mol": {"ωB97M-V": 64.0, "PBE0-D3(BJ)": 58.0, "r²SCAN-D4": 53.8, "LC-ωPBE-D3(BJ)": 65.3, "ωB97M-V in C-PCM": 63.8}, "range_over_the_methods_kJ_per_mol": 11.5, "that_range_as_percent_of_ωB97M-V's_barrier": 18, "by_ωB97M-V_it_runs": "from the separate reactants to saddle 2", "its_parts_by_ωB97M-V_kJ_per_mol": {"energy_in_a_vacuum": -21.6, "the_continuum": 40.1, "zero_point_energy": -3.4, "thermal_enthalpy": 0.3, "minus_T_times_entropy": 48.7}, "the_same_rise_by_the_structures'_B3LYP-D4_kJ_per_mol": 79.1}, "rates": [{"celsius": 25, "barrier_by_ωB97M-V_kJ_per_mol": 64.0, "log10_of_the_rate_per_second_with_1_mol_per_L_of_etchant_with_its_parts_together": {"ωB97M-V": 1.6, "PBE0-D3(BJ)": 2.6, "r²SCAN-D4": 3.4, "LC-ωPBE-D3(BJ)": 1.4, "ωB97M-V in C-PCM": 1.6}}, {"celsius": 80, "barrier_by_ωB97M-V_kJ_per_mol": 73.4, "log10_of_the_rate_per_second_with_1_mol_per_L_of_etchant_with_its_parts_together": {"ωB97M-V": 2.0, "PBE0-D3(BJ)": 2.9, "r²SCAN-D4": 3.5, "LC-ωPBE-D3(BJ)": 1.8, "ωB97M-V in C-PCM": 2.0}}], "net_reaction": {"about": "That bond's reaction with the neutral reagent, between separate molecules in the continuum with no explicit water, each at 1 mol/L but for water, which is pure. Against eight measured equilibria, ωB97M-V's net reactions are 28 kJ/mol (109%) too favourable for the four in which HF replaces a borate's OH, and 6 (47%) off on average for the rest.", "smiles": "O + [SiH3][SiH3] >> O[SiH2][SiH3] + [H][H]", "free_energy_at_25_C_kJ_per_mol": {"ωB97M-V": -48.6, "PBE0-D3(BJ)": -41.0, "r²SCAN-D4": -51.8, "LC-ωPBE-D3(BJ)": -44.6, "CCSD(T)": -47.4, "ωB97M-V in C-PCM": -56.1}, "energy_without_thermal_terms_by_ωB97M-V_kJ_per_mol": -36.1}, "other_saddles_or_held_points": {"about": "These are the structures' own B3LYP-D4 energies, with no thermal terms, above the reactants' complex. None is on the paths above.", "list": [{"between": ["intermediate 1", "an intermediate with the bond broken and a new group on the centre"], "is_a_saddle": false, "energy_kJ_per_mol": 52.9, "changing_bonds_ang": ["Si–H 3.02"]}]}, "starts_in_the_search": 7578, "series": ["Si–H, with H or SiH₃ on the centre, in which what changes is the number of SiH₃ groups on the centre", "Si(SiH₃)–H, with H or OH on the centre, in which what changes is the number of OH groups on the centre", "Si(SiH₃)–H, with H or F on the centre, in which what changes is the number of F groups on the centre", "SiH₂(SiH₃)–H with each etchant"], "structures_ang": {"the separate cluster": ["Si 0.959 0.636 -0.232", "Si -0.959 -0.636 0.233", "H 0.786 1.385 -1.506", "H 1.211 1.614 0.860", "H 2.148 -0.247 -0.360", "H -1.225 -1.594 -0.873", "H -0.777 -1.407 1.492", "H -2.143 0.249 0.387"], "the reactants' complex": ["Si 1.127 -3.807 -0.168", "Si 0.270 -2.811 -2.114", "H 0.925 -3.387 -3.318", "O 1.910 2.376 -1.515", "C -1.996 -0.641 0.369", "N -1.270 0.317 1.264", "C -1.777 1.707 1.023", "C 0.199 0.263 0.967", "C -1.506 -0.060 2.695", "O 1.425 3.802 0.611", "O -0.365 1.643 -2.571", "O 3.205 0.222 -0.810", "H 0.404 -3.314 1.032", "H 0.980 -5.285 -0.235", "H 2.570 -3.481 -0.017", "H -1.195 -3.037 -2.216", "H 0.523 -1.347 -2.093", "H 2.416 2.882 -2.166", "H -1.622 -1.652 0.564", "H -3.068 -0.581 0.592", "H -1.807 -0.356 -0.673", "H -2.853 1.725 1.229", "H -1.247 2.392 1.696", "H -1.581 1.971 -0.023", "H 0.351 0.530 -0.083", "H 0.713 0.978 1.619", "H 0.555 -0.755 1.158", "H -2.584 -0.013 2.894", "H -0.967 0.648 3.335", "H -1.132 -1.079 2.852", "H 0.480 3.684 0.782", "H 1.608 3.254 -0.229", "H 0.527 1.923 -2.167", "H -0.469 0.716 -2.314", "H 2.704 1.060 -1.100", "H 2.550 -0.488 -0.872"], "saddle 1": ["Si -1.195 -2.868 -1.946", "Si -0.795 -3.070 0.347", "H 0.008 -2.011 1.002", "O -2.379 0.891 -1.155", "C 1.634 0.825 1.362", "N 1.909 1.214 -0.060", "C 1.226 0.249 -0.981", "C 1.384 2.596 -0.308", "C 3.386 1.186 -0.310", "O -2.130 2.346 1.224", "O -1.913 -0.114 2.539", "O -2.307 -1.283 0.264", "H -2.644 -3.007 -2.263", "H -0.745 -1.551 -2.471", "H -0.490 -3.904 -2.763", "H 0.206 -4.223 0.409", "H -1.885 -3.653 1.171", "H -2.372 0.005 -0.641", "H 0.550 0.845 1.523", "H 2.135 1.543 2.022", "H 2.023 -0.186 1.528", "H 1.623 -0.755 -0.792", "H 1.428 0.552 -2.015", "H 0.151 0.276 -0.779", "H 0.307 2.598 -0.110", "H 1.584 2.861 -1.353", "H 1.898 3.290 0.368", "H 3.751 0.168 -0.125", "H 3.869 1.895 0.371", "H 3.567 1.473 -1.353", "H -2.240 1.950 0.330", "H -3.261 0.949 -1.549", "H -1.013 -0.348 2.807", "H -2.013 1.553 1.795", "H -2.067 -0.614 1.657", "H -3.193 -1.675 0.257"], "intermediate 1": ["Si -2.639 -0.325 2.090", "Si -1.845 1.621 1.030", "H -2.984 1.384 -0.047", "O -0.409 1.907 2.254", "C 1.058 -0.067 -2.279", "N 0.321 -1.311 -1.880", "C -1.150 -1.112 -2.093", "C 0.582 -1.599 -0.432", "C 0.795 -2.464 -2.713", "O 1.564 3.348 1.165", "O 1.200 -0.199 2.655", "O 3.053 0.972 0.893", "H -2.498 -1.499 1.177", "H -2.027 -0.738 3.390", "H -4.106 -0.196 2.348", "H -0.779 1.531 -0.015", "H -2.436 2.941 1.432", "H -0.711 2.245 3.111", "H 0.857 0.131 -3.338", "H 0.699 0.761 -1.657", "H 2.130 -0.231 -2.115", "H -1.321 -0.904 -3.156", "H -1.671 -2.028 -1.792", "H -1.480 -0.266 -1.480", "H 0.027 -2.501 -0.150", "H 0.243 -0.742 0.157", "H 1.659 -1.752 -0.295", "H 0.247 -3.363 -2.406", "H 1.870 -2.595 -2.546", "H 0.596 -2.237 -3.767", "H 0.793 2.860 1.578", "H 1.211 3.722 0.344", "H 0.573 0.575 2.553", "H 1.473 -0.181 3.583", "H 2.616 1.853 0.888", "H 2.489 0.459 1.513"], "saddle 2": ["Si 1.596 2.142 -1.717", "Si 2.518 0.054 -1.230", "H 1.323 -0.183 -2.886", "O 3.490 0.403 0.143", "C -1.403 0.058 0.624", "N -0.803 0.060 1.999", "C 0.170 1.193 2.119", "C -0.089 -1.237 2.235", "C -1.890 0.227 3.017", "O -0.546 -3.114 -1.015", "O -2.510 0.723 -2.585", "O -0.686 -1.218 -2.917", "H 1.980 2.564 -3.092", "H 2.029 3.234 -0.792", "H 0.112 2.091 -1.652", "H 1.593 -0.991 -0.728", "H 3.486 -0.477 -2.226", "H 3.927 -0.357 0.557", "H -0.600 -0.077 -0.107", "H -2.119 -0.769 0.556", "H -1.908 1.018 0.464", "H -0.359 2.131 1.916", "H 0.578 1.196 3.137", "H 0.975 1.042 1.392", "H 0.345 -1.217 3.242", "H -0.814 -2.054 2.146", "H 0.698 -1.341 1.480", "H -2.397 1.181 2.830", "H -2.594 -0.606 2.913", "H -1.436 0.224 4.015", "H 0.054 -2.730 -0.359", "H -0.597 -2.422 -1.734", "H -1.989 1.490 -2.308", "H -1.831 0.001 -2.720", "H 0.439 -0.648 -2.904", "H -0.739 -1.592 -3.811"], "the products' complex": ["Si -2.874 2.042 -1.359", "Si -2.844 -0.057 -0.275", "H -1.081 -0.170 -3.453", "O -1.917 -0.049 1.038", "C 1.144 0.780 -0.912", "N 1.822 -0.507 -0.549", "C 0.890 -1.651 -0.814", "C 2.186 -0.486 0.906", "C 3.063 -0.671 -1.373", "O 0.215 0.162 4.023", "O -0.762 2.004 2.119", "O -0.918 -1.934 2.509", "H -3.434 3.107 -0.476", "H -1.513 2.495 -1.765", "H -3.712 2.020 -2.594", "H -4.280 -0.400 0.006", "H -2.413 -1.064 -1.300", "H -0.935 0.033 -4.173", "H 0.244 0.879 -0.297", "H 1.837 1.606 -0.714", "H 0.879 0.745 -1.974", "H 0.640 -1.655 -1.881", "H 1.394 -2.583 -0.534", "H -0.014 -1.505 -0.212", "H 2.869 0.354 1.080", "H 2.674 -1.435 1.156", "H 1.270 -0.361 1.493", "H 3.732 0.172 -1.168", "H 2.777 -0.684 -2.432", "H 3.543 -1.617 -1.095", "H -0.124 -0.641 3.568", "H -0.079 0.890 3.431", "H -1.455 2.572 2.487", "H -1.256 1.240 1.668", "H -0.240 -2.382 1.982", "H -1.326 -1.247 1.883"]}, "run_times": ["search by a learned potential (OrbMol-v2) plus a model of solvation (36 atoms): 1,140 s on 32 vCPUs (AMD EPYC).", "convergence of saddles, with the descents to their ends, by B3LYP-D4 in C-PCM water, in PySCF, 4 runs (36 atoms): 1,190 to 4,694 s each on 8 vCPUs (Intel Xeon).", "relaxation of the lowest candidates by B3LYP-D4 in C-PCM water, in PySCF, 4 runs (28 to 36 atoms): 419 to 1,092 s each on 8 vCPUs (AMD EPYC, Intel Xeon).", "vibrations by B3LYP-D4 in C-PCM water, in PySCF, 5 runs (36 atoms): 925 to 1,442 s each on 32 vCPUs (AMD EPYC, Intel Xeon).", "def2-TZVPD single points in PySCF, in four functionals in SMD water, and in ωB97M-V also in C-PCM and a vacuum, 7 runs (36 atoms): 830 to 912 s each on 8 vCPUs (AMD EPYC, Intel Xeon).", "search by a learned potential (OrbMol-v2) plus a model of solvation, 4 runs (2 to 9 atoms): 10 to 26 s each on 4 vCPUs (AMD EPYC).", "relaxation of the lowest candidates by B3LYP-D4 in C-PCM water, in PySCF, 4 runs (2 to 9 atoms): 12 to 35 s each on 4 vCPUs (AMD EPYC).", "vibrations by B3LYP-D4 in C-PCM water, in PySCF, 4 runs (2 to 9 atoms): 4 to 72 s each on 4 vCPUs (AMD EPYC).", "search by a learned potential (OrbMol-v2) plus a model of solvation (28 atoms): 2,044 s on 16 vCPUs (AMD EPYC).", "vibrations by B3LYP-D4 in C-PCM water, in PySCF (28 atoms): 659 s on 16 vCPUs (AMD EPYC).", "def2-TZVPD single points in PySCF, in four functionals in SMD water, and in ωB97M-V also in C-PCM and a vacuum, 5 runs (2 to 28 atoms): 5 to 758 s each on 4 vCPUs (AMD EPYC)."]}